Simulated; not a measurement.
{"formula": "Ca5(PO4)3", "space_group": "P6_3/m", "property": "optical response and colour of a metal", "method": {"name": "r²SCAN", "program": "dft", "known_error": "In our tests on 21 metals, its reflectance near 633 nm missed the measured one by 4 percentage points in the median, but by 19 to 28 in copper, TiN and AuAl₂, and in an earlier test by 38 in VN."}, "notes": ["The spectrum is that of independent particles, without local fields or spin–orbit coupling. The free electrons' damping isn't calculated, but taken as 0.1 eV. The transitions between bands are smeared by 0.1 eV, and their lifetimes, which would smooth peaks and dips, are left out.", "A reflectance is a flat surface's at normal incidence, and the colour is that of its mirror reflection in daylight. They and ε are means over polarisations. The film is free-standing and has that mean ε, and the sunlight is AM1.5G. The sphere is far smaller than the wavelength, and a value for a range is a mean over photon energy.", "The lowest plasmon is taken as the first energy at which ε₁ rises through zero with an ε₂ under 2, or under 5 if that zero is sharp. The strongest peak of energy loss can lie far higher."], "caution": "Some of these results are doubtful; see the notes after them.", "values": {"unscreened_plasma_energy_of_free_electrons_eV": 1.13, "least_unscreened_plasma_energy_over_polarisations_eV": 0.14, "polarisation_of_plasmon_and_onset": "along c", "lowest_plasmon_eV": 1.15, "interband_onset_eV": 7.7, "width_of_clear_window_above_plasmon_eV": 6.55, "reflectance_percent": {"450 nm": 16, "550 nm": 9, "633 nm": 7, "650 nm": 7}, "permittivity_at_633_nm": {"ε1": 3.1, "ε2": 0.02}, "interband_ε2": {"0.5 eV": 0.0, "0.75 eV": 0.0, "1 eV": 0.0, "1.25 eV": 0.0, "1.5 eV": 0.0, "2 eV": 0.0, "3 eV": 1.1, "5 eV": 0.4}, "colour_CIELAB": {"L*": 35, "a*": 2, "b*": -14, "C*": 14}, "sunlight_absorbed_by_an_opaque_piece_percent": 87, "daylight_through_a_10_nm_film_percent": 97, "width_of_hyperbolic_range_eV": 0.79, "absorption_of_a_small_sphere_in_water_um2_per_um3": {"400 to 700 nm": 4.1, "700 to 1350 nm": 0.73}, "mean_interband_ε2_from_800_to_2500_nm": 0.0}, "structure": {"cell": {"a": 9.514, "c": 6.766}, "sites": [["Ca", "4f", "1/3", "2/3", 0.0024], ["Ca", "6h", -0.0023, 0.2499, 0.25], ["P", "6h", 0.4035, 0.3718, 0.25], ["O", "6h", 0.1522, 0.6631, 0.25], ["O", "6h", 0.5344, 0.1259, 0.25], ["O", "12i", 0.0869, 0.3474, 0.567]], "relaxed_in": "r²SCAN", "starting_structure": "a calculated one from the Materials Project"}, "ground_state": {"method": "r²SCAN", "program": "dft", "energy_above_hull_meV_per_atom": 39, "magnetic_order": "none"}, "notes_on_the_results": {"notes": ["The free electrons' plasma energy is 1.13 eV (0.1 across c and 1.9 along c). The plasmon is given for light polarised along c, where the crystal conducts best. With the transitions between bands, the lowest plasmon lies at 1.15 eV, where that polarisation's ε₁ rises through zero and ε₂, with the free electrons' part, is 0.25. By axis, the lowest plasmons are: none under 8 eV across c and 1.15 eV along c.", "Up to 8 eV, the mean ε₂ of the transitions between bands has local peaks of 2.7 at 2.8 eV and 0.43 at 4.5 eV. For light polarised along c, the ε₂ of the transitions between bands first reaches 1 at 7.70 eV. It stays under 1 from the plasmon up to 7.70 eV, which is a clear window of 6.55 eV.", "At 633 nm, depending on the polarisation, it reflects 10% across c and 3% along c, a contrast of 7 points.", "Between 0.5 and 5 eV, a small sphere of it in water absorbs with its most prominent peak at 0.77 eV, where its cross-section for each volume is 33 μm² per μm³ and ε is −3.4 + 0.81i for the polarisation that absorbs most. The sphere's plasmon needs ε₁ near −3.5 and a small ε₂.", "From 0.3 eV, the lowest energy that is looked at, to 1.09 eV the crystal is hyperbolic: ε₁ is negative for one polarisation and positive for another, and in both larger in size than ε₂. The loss matters least at 0.66 eV, where ε is 3.2 + 0.01i across c and −5.6 + 1.3i along c. Its upper end is set by the negative ε₁, and just beyond it ε is −0.25 + 0.28i along c.", "Its free electrons move almost only along one direction. Such a metal often opens a gap by a Peierls distortion, which needs a larger cell or less symmetry than the relaxation allows.", "The remaining notes are on the crystal's structure and ground state.", "The ground state's Fermi level lies about 0.8 eV above a gap of about 3.8 eV, with 2 electrons between them for every 40 atoms."]}, "run_times": {"this_property": ["r²SCAN single point with independent-particle optics (40 atoms, 175 k-points, 352 bands, k·p interpolation between the k-points): 68 s on 16 vCPUs (AMD EPYC)."]}}